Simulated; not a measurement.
{"formula": "AgAlSiSe4", "space_group": "I-4", "property": "point defect", "of": {"defect": "N on Se's site"}, "method": {"name": "DD-RSH-CAM supercell at one k-point, with the atoms held where r²SCAN+rVV10 left them after a search in PBEsol, and corrected for its size", "program": "VASP 6.6.1, with our DFT code for the band gap and the permittivities, and pydefect 0.10.1 for the correction", "known_error": "Four deep acceptors' levels were 0.4 to 1.2 eV deeper than measured."}, "notes": ["Charges from +1 to −1 were calculated, in a supercell of 56 atoms whose images lie 11.5 Å apart. There, at one mean-value k-point, away from Γ, VASP relaxed ten defect structures with PBEsol, and then, with r²SCAN+rVV10, the best at each charge that the defect held. A relaxation stops, often at its first step in the second functional, once it is predicted to gain under 4 meV more in the first or 8 meV in the second, and that gain is counted. One that runs out of steps may have up to 50 meV left. The size correction (after Kumagai and Oba) uses a static permittivity of 8.5 to 8.7 by axis.", "Only the nearest neighbours are listed, so longer bonds may be left out.", "The remaining notes are on the crystal's structure and ground state.", "r²SCAN+rVV10 puts Cu's and Ag's filled d levels too high, so such a compound's gap is typically 0.6 to 1.1 eV too narrow, and can close."], "caution": "Some of these results are doubtful; see the notes after them.", "structure": {"cell": {"a": 5.766, "c": 10.184}, "sites": [["Ag", "2a", 0, 0, 0], ["Al", "2c", 0, 0.5, 0.25], ["Si", "2b", 0, 0, 0.5], ["Se", "8g", 0.2166, 0.2304, 0.6354]], "relaxed_in": "r²SCAN+rVV10", "starting_structure": "a guess, made by putting other elements into a structure that a learned potential had relaxed, and scaling its cell"}, "values": {"host_band_gap_eV": 3.45, "stable_charges": [0, -1], "further_charges_may_be_stable": true, "transition_levels": [{"charges": "0/-1", "above_valence_band_eV": 0.58, "below_conduction_band_eV": 2.87}]}, "ground_state": {"method": "r²SCAN+rVV10", "program": "our DFT code", "energy_above_hull_meV_per_atom": 0, "magnetic_order": "none"}, "notes_on_the_results": {"notes": ["VASP then ran DD-RSH-CAM on three of the defect's structures and on the perfect cell, with the atoms held. Those are the states that were stable in r²SCAN or might become so, and the hybrid hasn't tested any other charge. The valence-band top is the perfect cell's highest level, moved by r²SCAN's step from its k-point to the true top, and the gap of 3.5 eV is DD-RSH-CAM's by our DFT code. DD-RSH-CAM's share of exact exchange falls from 100% at short range to 16% at long range, which is the inverse of the crystal's electronic permittivity, and is half way between at 0.4 Å.", "As the Fermi level rises through the gap, the defect's charge goes from 0 to −1. (0/−1) lies 0.58 eV above the valence-band top and 2.87 eV below the conduction-band bottom. No positive state was found to be stable in the gap (but no starting structure put a second hole into the first one's distortion).", "Counting from the valence-band top, the study from r²SCAN+rVV10's energies, in HSE06's gap of 2.9 eV, has (0/−1) at 0.42 eV. That puts (0/−1) 2.52 eV below HSE06's conduction-band bottom. That study's energy at a charge of 0 isn't plain r²SCAN's, whose self-interaction tends to spread a carrier. The trapped hole's energy is taken from its orbital, as calculated in the same structure without that carrier.", "At a charge of −1, it has 1 Si at 1.65 Å, 1 Al at 1.79 Å and 1 Ag at 2.23 Å, where Se had 1 Si at 2.29 Å, 1 Al at 2.41 Å and 1 Ag at 2.64 Å, and lies 0.6 Å off the site. At a charge of 0, with one unpaired electron and 64% of the atoms' spin on one N, it has 1 Si at 1.72 Å, 1 Al at 1.86 Å and 1 Ag at 2.15 Å, where Se had 1 Si at 2.29 Å, 1 Al at 2.41 Å and 1 Ag at 2.64 Å, and lies 0.7 Å off the site.", "At a charge of +1, DD-RSH-CAM leaves a force of 0.9 eV/Å, net of any in the perfect cell, on an atom of a localised state that misses being stable by 0.40 eV, so that state might gain up to some tenths of an eV by relaxing. With self-interaction taken out, the study in r²SCAN traps a hole 0.42 eV from the valence-band top, at a charge of 0. Methods can differ by half an eV or more on such a carrier, even on one structure."]}, "run_times": {"this_property": ["Our DFT code, r²SCAN DFPT permittivity and Born charges with their ground state (7 atoms, 5×5×5 k-mesh, further k-points of its own for the field's response): 17 s on 16 vCPUs (AMD EPYC).", "Our DFT code, RPA@r²SCAN dielectric matrix at one q-point with its ground state (7 atoms, 4 k-points, 706 empty bands, 150 eV screening cutoff): 18 s on 16 vCPUs (Intel Xeon).", "Our DFT code, DD-RSH-CAM single point (7 atoms, 4×4×4 k-mesh): 44 s on 16 vCPUs (Intel Xeon).", "Our DFT code, DD-RSH-CAM's screened stand-in single point with band energies (7 atoms, 4×4×4 k-mesh, bands at 4 k-points): 61 s on 16 vCPUs (Intel Xeon).", "Our DFT code, r²SCAN single point, 2 runs (7 atoms): 13 s (245 k-points) and 14 s (4×4×4 k-mesh) on 4 vCPUs (AMD EPYC).", "Our DFT code, r²SCAN single point with band energies, 2 runs (7 atoms, 4×4×4 k-mesh): 12 s (bands at 19 k-points) and 20 s (bands at 63 k-points) on 4 vCPUs (AMD EPYC).", "Our DFT code, HSE06 single point with band energies (7 atoms, 4×4×4 k-mesh, bands at 4 k-points): 25 s on 16 vCPUs (AMD EPYC).", "Our DFT code, r²SCAN single point with band energies (7 atoms, 5×5×5 k-mesh, bands at 4 k-points): 6 s on 4 vCPUs (AMD EPYC).", "Our DFT code, r²SCAN DFPT Γ-point phonons, permittivity and Born charges with their ground state (7 atoms, 5×5×5 k-mesh, further k-points of its own for the field's response): 29 s on 16 vCPUs (Intel Xeon).", "pydefect, finite-size charge corrections, 14 runs: 2 to 3 s each on 4 vCPUs, summing to 31 s.", "Its runs, timed or not, include those on the perfect crystal, and the semilocal search for the defect's structures."]}}